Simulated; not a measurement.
{"series": "AlN with 8 X on cation sites and 8 Ti on cation sites, in a cell of 48 formula units, as a film at 0% strain", "what_changes": "the element X", "about": "These values are gathered from the members' own records, and the series may have further members that aren't given here. A pair of members is compared in the methods that have both. The methods disagree on it if two put it in opposite orders, each by more than any stated margin, and it's otherwise too close to tell if one is within that margin. Signs are counted likewise. A percentage is null where the mean size is within the margin. Agreement between methods doesn't show that they're right.", "quantities": [{"quantity": "the wurtzite phase's gap, in eV", "methods_and_checks": ["DFT, from structures that the learned potential PET-MAD proposed. Each semilocal functional has its own relaxations, and any other method is a single point on those of r²SCAN+rVV10. A film is a bulk cell, strained from its own composition's stress-free wurtzite phase. The gap counts a defect's level. The nearest checks against measurements follow. The HSE06 gap, against AlScN, AlBN, AlYN and ZnMgO films: 12% off on 13 values (mark 10%); the changes are 39% off; 7 of 8 go the right way. This missed our marks."], "members": [{"member": "Mg", "r²SCAN+rVV10": 1.82, "r²SCAN": 1.82, "PBEsol": 1.56, "LDA": 1.54, "HSE06": 2.74}, {"member": "Ca", "r²SCAN+rVV10": 1.61, "r²SCAN": 1.62, "PBEsol": 1.36, "LDA": 1.33, "HSE06": 2.48}, {"member": "Zn", "r²SCAN+rVV10": 1.57, "r²SCAN": 1.58, "PBEsol": 1.35, "LDA": 1.32, "HSE06": 2.49}], "agreement": {"margin": 0.03, "all methods": {"on_each_member's_sign": {"agree": 3, "disagree": 0}, "on_each_pair's_order": {"agree": 2, "disagree": 0, "too_close_to_tell": 1}}, "r²SCAN against r²SCAN+rVV10": {"on_each_member's_sign": {"agree": 3, "disagree": 0}, "on_each_pair's_order": {"agree": 3, "disagree": 0}, "mean_difference": 0.00667, "mean_absolute_difference_as_percent_of_the_mean_size": 0.4, "mean_absolute_difference_in_changes_between_members_as_percent_of_their_mean_size": 4.0}, "PBEsol against r²SCAN+rVV10": {"on_each_member's_sign": {"agree": 3, "disagree": 0}, "on_each_pair's_order": {"agree": 2, "disagree": 0, "too_close_to_tell": 1}, "mean_difference": -0.243, "mean_absolute_difference_as_percent_of_the_mean_size": 14.6, "mean_absolute_difference_in_changes_between_members_as_percent_of_their_mean_size": 16.0}, "LDA against r²SCAN+rVV10": {"on_each_member's_sign": {"agree": 3, "disagree": 0}, "on_each_pair's_order": {"agree": 2, "disagree": 0, "too_close_to_tell": 1}, "mean_difference": -0.27, "mean_absolute_difference_as_percent_of_the_mean_size": 16.2, "mean_absolute_difference_in_changes_between_members_as_percent_of_their_mean_size": 12.0}, "HSE06 against r²SCAN+rVV10": {"on_each_member's_sign": {"agree": 3, "disagree": 0}, "on_each_pair's_order": {"agree": 2, "disagree": 0, "too_close_to_tell": 1}, "mean_difference": 0.903, "mean_absolute_difference_as_percent_of_the_mean_size": 54.2, "mean_absolute_difference_in_changes_between_members_as_percent_of_their_mean_size": 20.0}}}, {"quantity": "the barrier to uniform reversal by the layered hexagonal structure, in meV per formula unit", "methods_and_checks": ["DFT, from structures that the learned potential PET-MAD proposed. Each semilocal functional has its own relaxations, and any other method is a single point on those of r²SCAN+rVV10. A film is a bulk cell, strained from its own composition's stress-free wurtzite phase. A barrier is its top over the starting state, so it leaves out the larger climb from any lower structure on the way. Barriers have no measured values. The nearest checks against measurements follow, for r²SCAN+rVV10. The steepest slope of a uniform reversal's energy against its polarisation, in stress-free cells, against alloy films' coercive fields: 4.0 times as large on 9 values (mark 50%). This missed our marks. In clamped AlScN it's 6 times. Films switch by nuclei and moving walls. That slope's relative changes, against those of coercive fields: the changes are 39% off; 12 of 14 go the right way. This met our marks."], "members": [{"member": "Mg", "r²SCAN+rVV10": 253.0, "r²SCAN": 262.0, "PBEsol": 220.0, "LDA": 214.0, "HSE06": 253.6}, {"member": "Ca", "r²SCAN+rVV10": 334.7, "r²SCAN": 343.7, "PBEsol": 289.6, "LDA": 285.9, "HSE06": 337.0}, {"member": "Zn", "r²SCAN+rVV10": 328.2, "r²SCAN": 334.9, "PBEsol": 293.6, "LDA": 296.7, "HSE06": 331.9}], "agreement": {"margin": 2.0, "all methods": {"on_each_member's_sign": {"agree": 3, "disagree": 0}, "on_each_pair's_order": {"agree": 2, "disagree": 1}}, "r²SCAN against r²SCAN+rVV10": {"on_each_member's_sign": {"agree": 3, "disagree": 0}, "on_each_pair's_order": {"agree": 3, "disagree": 0}, "mean_difference": 8.23, "mean_absolute_difference_as_percent_of_the_mean_size": 2.7, "mean_absolute_difference_in_changes_between_members_as_percent_of_their_mean_size": 2.8}, "PBEsol against r²SCAN+rVV10": {"on_each_member's_sign": {"agree": 3, "disagree": 0}, "on_each_pair's_order": {"agree": 2, "disagree": 1}, "mean_difference": -37.6, "mean_absolute_difference_as_percent_of_the_mean_size": 12.3, "mean_absolute_difference_in_changes_between_members_as_percent_of_their_mean_size": 14.8}, "LDA against r²SCAN+rVV10": {"on_each_member's_sign": {"agree": 3, "disagree": 0}, "on_each_pair's_order": {"agree": 2, "disagree": 1}, "mean_difference": -39.8, "mean_absolute_difference_as_percent_of_the_mean_size": 13.0, "mean_absolute_difference_in_changes_between_members_as_percent_of_their_mean_size": 21.2}, "HSE06 against r²SCAN+rVV10": {"on_each_member's_sign": {"agree": 3, "disagree": 0}, "on_each_pair's_order": {"agree": 3, "disagree": 0}, "mean_difference": 2.2, "mean_absolute_difference_as_percent_of_the_mean_size": 0.7, "mean_absolute_difference_in_changes_between_members_as_percent_of_their_mean_size": 3.8}}}, {"quantity": "the barrier on the lowest free path found, in meV per formula unit", "methods_and_checks": ["DFT, from structures that the learned potential PET-MAD proposed. Each semilocal functional has its own relaxations, and any other method is a single point on those of r²SCAN+rVV10. A film is a bulk cell, strained from its own composition's stress-free wurtzite phase. A barrier is its top over the starting state, so it leaves out the larger climb from any lower structure on the way. On a free path the rows of atoms needn't reverse in step, so its barrier depends on the cell's size. The main method is r²SCAN+rVV10. The other methods have only the saddle that is highest in the main one. Barriers have no measured values. The nearest checks against measurements follow, for r²SCAN+rVV10. The steepest slope of a uniform reversal's energy against its polarisation, in stress-free cells, against alloy films' coercive fields: 4.0 times as large on 9 values (mark 50%). This missed our marks. In clamped AlScN it's 6 times. Films switch by nuclei and moving walls. That slope's relative changes, against those of coercive fields: the changes are 39% off; 12 of 14 go the right way. This met our marks."], "members": [{"member": "Mg", "r²SCAN+rVV10": 68.6, "r²SCAN": 66.7, "PBEsol": 64.5, "LDA": 66.8, "HSE06": 65.9}, {"member": "Ca", "r²SCAN+rVV10": 52.0, "r²SCAN": 49.9, "PBEsol": 49.9, "LDA": 51.3, "HSE06": 48.7}, {"member": "Zn", "r²SCAN+rVV10": 91.1, "r²SCAN": 87.7, "PBEsol": 87.0, "LDA": 90.5, "HSE06": 88.1}], "agreement": {"margin": 2.0, "all methods": {"on_each_member's_sign": {"agree": 3, "disagree": 0}, "on_each_pair's_order": {"agree": 3, "disagree": 0}}, "r²SCAN against r²SCAN+rVV10": {"on_each_member's_sign": {"agree": 3, "disagree": 0}, "on_each_pair's_order": {"agree": 3, "disagree": 0}, "mean_difference": -2.47, "mean_absolute_difference_as_percent_of_the_mean_size": 3.5, "mean_absolute_difference_in_changes_between_members_as_percent_of_their_mean_size": 3.8}, "PBEsol against r²SCAN+rVV10": {"on_each_member's_sign": {"agree": 3, "disagree": 0}, "on_each_pair's_order": {"agree": 3, "disagree": 0}, "mean_difference": -3.43, "mean_absolute_difference_as_percent_of_the_mean_size": 4.9, "mean_absolute_difference_in_changes_between_members_as_percent_of_their_mean_size": 5.1}, "LDA against r²SCAN+rVV10": {"on_each_member's_sign": {"agree": 3, "disagree": 0}, "on_each_pair's_order": {"agree": 3, "disagree": 0}, "mean_difference": -1.03, "mean_absolute_difference_as_percent_of_the_mean_size": 1.5, "mean_absolute_difference_in_changes_between_members_as_percent_of_their_mean_size": 3.1}, "HSE06 against r²SCAN+rVV10": {"on_each_member's_sign": {"agree": 3, "disagree": 0}, "on_each_pair's_order": {"agree": 3, "disagree": 0}, "mean_difference": -3.0, "mean_absolute_difference_as_percent_of_the_mean_size": 4.3, "mean_absolute_difference_in_changes_between_members_as_percent_of_their_mean_size": 1.5}}}, {"quantity": "the polarisation that reverses by the layered hexagonal structure, in μC/cm²", "methods_and_checks": ["DFT, from structures that the learned potential PET-MAD proposed. Each semilocal functional has its own relaxations, and any other method is a single point on those of r²SCAN+rVV10. A film is a bulk cell, strained from its own composition's stress-free wurtzite phase. The nearest checks against measurements follow, for r²SCAN+rVV10. The polarisation, against the remanent one of AlScN, AlBN, AlYN, AlGdN, GaScN and ZnMgO films: 7% off on 15 values (mark 10%); the changes are 37% off; 6 of 6 go the right way. This met our marks."], "members": [{"member": "Mg", "r²SCAN+rVV10": 124.4, "r²SCAN": 124.5, "PBEsol": 123.2, "LDA": 124.7}, {"member": "Ca", "r²SCAN+rVV10": 118.8, "r²SCAN": 118.8, "PBEsol": 117.7, "LDA": 119.0}, {"member": "Zn", "r²SCAN+rVV10": 128.8, "r²SCAN": 128.6, "PBEsol": 128.0, "LDA": 129.8}], "agreement": {"margin": 0.3, "all methods": {"on_each_member's_sign": {"agree": 3, "disagree": 0}, "on_each_pair's_order": {"agree": 3, "disagree": 0}}, "r²SCAN against r²SCAN+rVV10": {"on_each_member's_sign": {"agree": 3, "disagree": 0}, "on_each_pair's_order": {"agree": 3, "disagree": 0}, "mean_difference": -0.0333, "mean_absolute_difference_as_percent_of_the_mean_size": 0.1, "mean_absolute_difference_in_changes_between_members_as_percent_of_their_mean_size": 3.0}, "PBEsol against r²SCAN+rVV10": {"on_each_member's_sign": {"agree": 3, "disagree": 0}, "on_each_pair's_order": {"agree": 3, "disagree": 0}, "mean_difference": -1.03, "mean_absolute_difference_as_percent_of_the_mean_size": 0.8, "mean_absolute_difference_in_changes_between_members_as_percent_of_their_mean_size": 4.0}, "LDA against r²SCAN+rVV10": {"on_each_member's_sign": {"agree": 3, "disagree": 0}, "on_each_pair's_order": {"agree": 3, "disagree": 0}, "mean_difference": 0.5, "mean_absolute_difference_as_percent_of_the_mean_size": 0.4, "mean_absolute_difference_in_changes_between_members_as_percent_of_their_mean_size": 8.0}}}]}